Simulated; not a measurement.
{"formula": "Tl3Pb2NpSe6", "space_group": "C2/m", "property": "altermagnetism and spin splitting", "method": {"name": "r²SCAN+rVV10", "program": "dft", "known_error": "Its classing of a given order agreed with a second analysis for all 137 antiferromagnets in our tests, so it is as sure as the calculated order and structure."}, "notes": ["These values belong to the calculated collinear order, which may well not be the real one, and another order would have others.", "In the calculated order, spins are opposed in half of the Np–Np pairs at 7.44 Å and in all at 7.51 Å. The real crystal's pattern can be another.", "The values leave out spin–orbit coupling.", "The remaining notes are on the crystal's structure and ground state.", "A partly filled 5f shell has several states in r²SCAN, and a calculation can end in one that is up to 0.1 eV per atom above the lowest, with another gap and another ranking of the magnetic orders.", "The moments on neptunium are the spins alone, without the orbital moment, which opposes the spin and is usually as large or larger. The real moments on neptunium, and their order, may be quite different, or they may vanish.", "r²SCAN puts the filled 5f levels of neptunium too high and the empty ones too low, so the real gap may be much wider than r²SCAN's.", "r²SCAN+rVV10 can choose the wrong magnetic order, or give one to a crystal that really has none."], "caution": "The crystal's structure or ground state is in some doubt; see the notes after the results.", "structure": {"cell": {"a": 7.51, "b": 12.854, "c": 7.798, "beta": 108.42}, "sites": [["Tl", "2a", 0, 0, 0], ["Tl", "4g", 0, 0.3269, 0], ["Pb", "4h", 0, 0.1638, 0.5], ["Np", "2d", 0, 0.5, 0.5], ["Se", "4i", 0.2714, 0, 0.7259], ["Se", "8j", 0.2221, 0.3472, 0.7118]], "relaxed_in": "r²SCAN+rVV10", "starting_structure": "a calculated one from the Alexandria database"}, "values": {"is_altermagnet": false, "largest_spin_moment_within_a_sphere_μB": 2.77}, "ground_state": {"method": "r²SCAN+rVV10", "program": "dft", "energy_above_hull_meV_per_atom": 21, "magnetic_order": "antiferromagnetic"}, "notes_on_the_results": {"notes": ["It isn't an altermagnet, since a translation takes one spin's atoms to the other's, which makes the two spins' bands the same at every k-point. None of the orders that were searched is one.", "The remaining notes are on the crystal's structure and ground state.", "In its magnetic order, a distortion shifts atoms by up to 0.02 Å, which is averaged out in the structure that is given.", "The ground state's band edges weren't searched for again with spin–orbit coupling, so its gap with that may be too wide."]}}